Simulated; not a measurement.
{"formula": "NiCO3", "space_group": "R-3c", "property": "relaxed structure and ground state", "method": {"name": "PBE0", "program": "dft", "in_general": "The crystal is relaxed with density functional theory in a plane-wave PAW code, using PBE0, a hybrid functional with a quarter of exact exchange, with spin. DFT starts from a learned potential's guess (PET-MAD or PET-OMat) where that lies near the starting structure, and from the starting structure too where the guess goes far. A few collinear magnetic orders are tried wherever a moment survives, and the relaxation keeps the starting symmetry unless such an order lowers it. All this is at 0 K, for perfectly ordered crystals, without zero-point energy, spin–orbit coupling, a Hubbard U or long-range dispersion forces. Here r²SCAN relaxes each crystal first and searches its magnetic orders. PBE0 then relaxes it again on a coarser k-mesh, and its energy is corrected to the usual mesh by the change that r²SCAN shows between the two. In HSE06, where we tested it, that leaves an error of about 2 meV per atom in an insulator, and up to 20 in a metal. Where both functionals give a crystal no moments and a gap of over 0.15 eV, and r²SCAN shows that the coarser mesh displaces its structure, that is corrected in the same way.", "caveats": ["Elemental Ni's magnetic order and energy are in doubt, since its d orbitals have several states. In our tests in HSE06, a ferromagnet of lower symmetry lay 0.05 eV per atom below the cubic one that was compared."]}, "notes": ["Elemental Ni's magnetic order and energy are in doubt, since its d orbitals have several states. In our tests in HSE06, a ferromagnet of lower symmetry lay 0.05 eV per atom below the cubic one that was compared."], "structure": {"cell": {"a": 4.597, "c": 14.789}, "sites": [["Ni", "6b", 0, 0, 0], ["C", "6a", 0, 0, 0.25], ["O", "18e", 0.2781, 0, 0.25]], "relaxed_in": "PBE0", "starting_structure": "a measured one from the Crystallography Open Database", "before_relaxation": {"space_group": "R-3c", "cell": {"a": 4.612, "c": 14.735}, "sites": [["Ni", "6b", 0, 0, 0], ["C", "6a", 0, 0, 0.25], ["O", "18e", 0.2799, 0, 0.25]]}}, "values": {"volume_Å3_per_atom": 9.02, "density_g_per_cm3": 4.37, "formation_energy_eV_per_atom": -1.534, "band_gap_eV": 6.16, "least_direct_gap_eV": 6.21, "magnetic_order": "antiferromagnetic", "net_spin_moment_μB_per_formula_unit": 0.0, "largest_atomic_spin_moment_μB": 1.74}, "measured": ["Measured at an unlisted temperature: a = 4.612 Å and c = 14.735 Å (Pertlik, Acta Crystallographica C, 1986; COD 9007712). The relaxed volume is 0.3% smaller. In the measured cell, the relaxed fractional coordinates put every atom within 0.01 Å of its measured place."], "notes_on_the_results": {"notes": ["Relaxed NiCO₃: space group R-3c, 10 atoms in the primitive cell, 9.02 Å³ per atom, 4.37 g/cm³", "Neighbours: Ni has 6 O at 2.08 Å [NiO₆ octahedron]. C has 3 O at 1.28 Å. O has 1 C at 1.28 Å and 2 Ni at 2.08 Å. The shortest Ni–Ni distance is 3.62 Å.", "Formation energy: −1.534 eV per atom, from fcc Ni (space group Fm-3m, antiferromagnetic in the lowest state that our search found in PBE0, unlike the real metal), graphite (space group P6_3/mmc) and O₂ molecules.", "Magnetism: antiferromagnetic, with no net moment. Spins are opposed in all of the Ni–Ni pairs at 3.62 Å and in none at 4.60 Å. The spins form alternating (001) layers, 2.5 Å apart. The moments within atomic spheres, whose radii are about 0.4 of each atom's shortest bond and so grow with it, are Ni ±1.74 μB. r²SCAN searched the magnetic orders from seven collinear starts, and its best with opposed spins was then relaxed in PBE0, as were parallel spins. In PBE0 it lies 2.7 meV per Ni below them. In r²SCAN itself, the best order with opposed spins lies 8.9 meV per Ni below parallel spins.", "r²SCAN had relaxed the crystal to 8.92 Å³ per atom.", "Band gap (PBE0): 6.16 eV, indirect, from the zone-boundary point k = (0.5, 0, 0.5) to a point near k = (0.07, 0.36, 0.44). The least direct gap is 6.21 eV, at the zone-boundary point k = (0, 0.5, 1). On this structure r²SCAN's gap is 3.05 eV, from a point near k = (0.2, 0.2, 1) to a point near k = (0.07, 0.36, 0.44), and its least direct gap is 3.08 eV. Here k is in the reciprocal axes of the conventional cell."]}, "run_times": {"this_calculation": ["r²SCAN single point, 16 runs: from 4 s (10 atoms, 50 k-points, spin-polarised) to 17 s (20 atoms, 64 k-points, spin-polarised, light settings) on 4 vCPUs, summing to 2.4 min.", "r²SCAN relaxation (10 atoms, 100 k-points, spin-polarised, 6 steps): 13 s on 4 vCPUs (AMD EPYC).", "PBE0 single point, 2 runs (10 atoms, 50 k-points, spin-polarised): 13 to 14 s each on 16 vCPUs.", "PBEsol+U single point, 2 runs (10 atoms, 25 k-points, spin-polarised): 5 s each on 4 vCPUs (AMD EPYC).", "PBE0 single point, 2 runs (10 atoms, 50 k-points, spin-polarised): 34 to 36 s each on 16 vCPUs (AMD EPYC).", "PBE0 relaxation, 2 runs (10 atoms, 50 k-points, spin-polarised, 5 steps): 20 to 25 s each on 16 vCPUs (AMD EPYC).", "r²SCAN single point with band energies, 2 runs (10 atoms, 448 k-points, spin-polarised): 5 s (bands at 104 k-points) and 6 s (bands at 141 k-points) on 16 vCPUs (AMD EPYC).", "PBE0 single point with band energies (10 atoms, 4×4×4 k-mesh, bands at 3 k-points, spin-polarised): 17 s on 16 vCPUs (Intel Xeon).", "Together these used 56 vCPU-minutes."]}}